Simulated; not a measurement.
{"formula": "La4PdN2", "space_group": "Cmcm", "property": "plasma frequency and Fermi velocity", "method": {"name": "r²SCAN", "program": "The DFT code and BoltzTraP2 26.3.1", "known_error": "In our tests on 28 metals, its plasma frequencies missed the measured ones by 13% in the median and were mostly too high, most of all in the magnets Fe and FeSn, at 1.7 and 2.6 times the measured."}, "notes": ["BoltzTraP2 interpolated the bands from 2800 irreducible k-points. The sums over the Fermi surface are at 300 K, without spin–orbit coupling. The plasma frequency is Drude's, unscreened. All electrons are taken to have one mean free path λ, which isn't calculated. Correlations that make electrons heavier are left out.", "These are the figures of the magnetic order that is given, and can change much with that order."], "structure": {"cell": {"a": 3.799, "b": 12.559, "c": 13.47}, "sites": [["La", "4a", 0, 0, 0], ["La", "4c", 0, 0.4329, 0.25], ["La", "8f", 0, 0.268, 0.6055], ["Pd", "4c", 0, 0.1097, 0.25], ["N", "8f", 0, 0.3674, 0.0611]], "relaxed_in": "r²SCAN", "starting_structure": "a calculated one from the Alexandria database"}, "values": {"plasma_frequency_eV": 1.58, "rms_fermi_velocity_1e5_m_per_s": 2.23, "resistivity_times_mean_free_path_1e-16_ohm_m2": 47.9, "lowest_plasma_frequency_eV": 1.09, "highest_plasma_frequency_eV": 2.23, "resistivity_times_mean_free_path_along_best_axis_1e-16_ohm_m2": 25.0, "resistivity_times_mean_free_path_along_worst_axis_1e-16_ohm_m2": 94.1}, "ground_state": {"method": "r²SCAN", "program": "dft", "energy_above_hull_meV_per_atom": 77, "magnetic_order": "antiferromagnetic"}, "notes_on_the_results": {"notes": ["The plasma frequency is 2.23 eV along a, 1.15 along b and 1.09 along c, with a root mean square of 1.58. On their own k-mesh, these sums have 0.44 states per eV and atom at the Fermi level.", "The resistivity times λ is 25.0 × 10⁻¹⁶ Ω m² along a, 82.8 along b and 94.1 along c, with a harmonic mean of 47.9.", "The remaining notes are on the crystal's structure and ground state.", "Each spin is spread over several atoms or lies between them. The spin density's absolute value adds up to 1.91 μB per formula unit, and the moments within atomic spheres, without their signs, to 0.33. The state that counts as parallel spins has a net moment of 0.38 μB per formula unit, though part of that state's own spin density is opposed, so that its absolute value adds up to 0.79. DFT often gives a metal weak moments that the real one lacks, so this one's may not be real."]}, "run_times": {"this_property": ["r²SCAN single point with band energies, 23 runs (28 atoms, 162 k-points, spin-polarised): from 2.7 min (bands at 32 k-points) to 15 min (bands at 311 k-points) on 16 vCPUs (Intel Xeon), summing to 2.1 h.", "BoltzTraP2, band interpolation and Boltzmann transport, 6 runs (28 atoms, 36 bands): from 6 s (32 irreducible k-points) to 84 s (2,800 irreducible k-points) on 4 vCPUs, summing to 2.2 min.", "Together these used 34 vCPU-hours."]}}